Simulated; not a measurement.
{"formula": "Nb8Ir", "space_group": "Fmmm", "property": "Bader charges", "method": {"name": "r²SCAN, with Bader's analysis of the density", "program": "our DFT code", "known_error": "In our tests on over 100 crystals, our DFT code's and VASP's mean charges of an element differed by 0.01 e in the median, and by about 0.3 e at most, in perchlorates, where our DFT code's match a calculation with all the electrons."}, "notes": ["Sites are numbered by element in the order of the structure's list, and are given only where an element's atoms differ by 0.05 e or more.", "A Bader charge is not an oxidation state: in a salt it's usually smaller, and in an alloy it also counts how the atoms share the space.", "Our own script averages the atoms' charges, and gives any maximum of the density on a bond between two like atoms of a non-metal or metalloid to those atoms.", "Electrons between the atoms, as in an electride, count as an atom's unless the density has a maximum there.", "The values leave out spin–orbit coupling."], "structure": {"cell": {"a": 4.612, "b": 9.822, "c": 13.843}, "sites": [["Nb", "8h", 0, 0.3356, 0], ["Nb", "8i", 0, 0, 0.3364], ["Nb", "16m", 0, 0.1645, 0.1652], ["Ir", "4a", 0, 0, 0]], "relaxed_in": "r²SCAN", "starting_structure": "a calculated one from the Alexandria database"}, "values": {"mean_charges_e": {"Nb": 0.24, "Ir": -1.94}, "charges_of_unlike_sites_e": {"Nb1": 0.4, "Nb2": 0.1, "Nb3": 0.24}, "mean_basin_volumes_Å3": {"Nb": 16.7, "Ir": 23.0}}, "ground_state": {"method": "r²SCAN", "program": "our DFT code", "energy_above_hull_meV_per_atom": 14, "magnetic_order": "none"}, "run_times": {"this_property": ["Our DFT code, r²SCAN single point with Bader charges (9 atoms, 648 k-points): 45 s on 4 vCPUs (AMD EPYC)."]}}